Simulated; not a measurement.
{"formula": "SrCa2S3", "space_group": "P-3m1", "property": "elastic stiffness", "method": {"name": "r²SCAN, from the stresses under strains of about 1% with the atoms relaxed, at 0 K", "program": "dft", "known_error": "In our tests of r²SCAN on semiconductors and insulators without moments, the bulk modulus was typically 6% from the measured one (167 crystals), and the shear modulus 4%, mostly too high (57)."}, "notes": ["The constants are the independent ones, in Voigt's notation, with x along a and y in the plane of a and b.", "The first three moduli are a polycrystal's, as Hill's means of Reuss's and Voigt's bounds, and they give the sound speeds and the Debye temperature. The hydrostatic bulk modulus is a single crystal's, in the limit of zero pressure. The minimum conductivity is Cahill's estimate of what vibrations alone would carry in the same solid fully disordered, at high temperature, and isn't the crystal's.", "An elastically stable crystal can still have unstable vibrations.", "The remaining notes are on the crystal's structure and ground state.", "The gap in r²SCAN is typically 20 to 30% too narrow, by our tests."], "values": {"bulk_modulus_GPa": 58.0, "shear_modulus_GPa": 39.8, "young_modulus_GPa": 97.1, "poisson_ratio": 0.22, "elastically_stable": true, "elastic_constants_GPa": {"C11": 108, "C12": 29.7, "C13": 36.2, "C33": 103, "C44": 46.8, "C14": 9.5}, "density_g_per_cm3": 2.98, "hydrostatic_bulk_modulus_GPa": 58.0, "bulk_modulus_bounds_GPa": [58.0, 58.0], "shear_modulus_bounds_GPa": [38.6, 40.9], "universal_anisotropy_index": 0.29, "bulk_over_shear_modulus": 1.46, "young_moduli_along_x_y_z_GPa": [89.1, 89.1, 83.6], "linear_compressibilities_along_x_y_z_per_TPa": [5.79, 5.79, 5.65], "longitudinal_sound_speed_km_per_s": 6.11, "transverse_sound_speed_km_per_s": 3.66, "mean_sound_speed_km_per_s": 4.04, "debye_temperature_K": 414, "minimum_lattice_thermal_conductivity_W_per_m_K": 0.88}, "structure": {"cell": {"a": 4.109, "c": 10.075}, "sites": [["Sr", "1a", 0, 0, 0], ["Ca", "2d", "1/3", "2/3", 0.339], ["S", "1b", 0, 0, 0.5], ["S", "2d", "1/3", "2/3", 0.8215]], "relaxed_in": "r²SCAN", "starting_structure": "a calculated one from the Open Quantum Materials Database"}, "ground_state": {"method": "r²SCAN", "program": "dft", "energy_above_hull_meV_per_atom": 12, "magnetic_order": "none"}, "run_times": {"this_property": ["r²SCAN relaxation in a fixed cell for the elastic constants, 4 runs (6 atoms, 144 k-points): from 12 s (2 steps) to 16 s (3 steps) on 4 vCPUs (AMD EPYC), summing to 56 s."]}}